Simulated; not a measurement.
{"formula": "Y5CoSe4", "space_group": "I4/m", "property": "relaxed structure and formation energy", "method": {"name": "r²SCAN", "program": "dft", "known_error": "On magnetic metals in our tests, it missed measured formation enthalpies by 0.08 eV per atom and volumes by 2% on average. Its competing phases and elements may have used any of our builds. Put on one zero, their energies agreed within 0.13 meV per atom in nine of ten, but about one magnetic run in fifty ended in another state."}, "notes": ["A learned potential took the relaxation's first steps, and DFT finished it. No distortion of lower symmetry was looked for, except any that an order of spins or orbitals brings, so the crystal may be unstable against one.", "The hull is built from a list of measured and predicted phases of these elements, in the same method. Most of those were relaxed by a learned potential and then loosely by DFT, which in a few left the potential's cell as it was.", "In our tests the cohesive energies of 22 transition metals missed by 0.4 eV per atom on average, and a compound carries its elements' errors in proportion.", "A label such as Y1 counts that element's sites, in the structure's order.", "The formation energy is relative to hcp Y (ferromagnetic in r²SCAN, unlike the real metal; the moments lower that metal by about 40 meV per Y atom), ferromagnetic fcc Co (lower in r²SCAN than its usual form) and trigonal Se.", "Our list of phases has no other structure of this formula, so none was compared.", "r²SCAN can give a metal moments that are too large, or that the real one lacks, and can choose the wrong order."], "caution": "Some of these results are doubtful; see the notes after them.", "structure": {"cell": {"a": 9.137, "c": 5.81}, "sites": [["Y", "2a", 0, 0, 0], ["Y", "8h", 0.2308, 0.4099, 0], ["Co", "2b", 0, 0, 0.5], ["Se", "8h", 0.0938, 0.6939, 0]], "relaxed_in": "r²SCAN", "before_relaxation": {"source": "a calculated one from the Alexandria database", "space_group": "I4/m", "cell": {"a": 9.112, "c": 5.816}, "sites": [["Y", "2a", 0, 0, 0], ["Y", "8h", 0.2276, 0.4069, 0], ["Co", "2b", 0, 0, 0.5], ["Se", "8h", 0.0922, 0.693, 0]]}}, "values": {"formation_energy_eV_per_atom": -1.652, "energy_above_hull_meV_per_atom": 30, "cohesive_energy_eV_per_atom": 5.2, "band_gap_eV": 0.0, "states_at_fermi_level_per_eV_per_atom": 0.13, "unenhanced_sommerfeld_coefficient_mJ_per_K2_per_mol_of_atoms": 0.3, "density_g_per_cm3": 5.61, "volume_Å3_per_atom": 24.25, "magnetic_order": "antiferromagnetic", "kind_of_order_is_decided_in_this_method": true, "net_moment_μB_per_formula_unit": 0.0, "dimensions_of_bonding": 3, "is_polar": false, "nearest_neighbours_Å": {"Y–Co": 2.59, "Y–Se": 2.88}, "neighbours": {"Y1": "2 Co at 2.90 Å and 4 Se at 2.93 Å", "Y2": "1 Co at 2.59 Å, 5 Se at 2.88 to 3.11 Å and 2 Y at 3.67 Å", "Co": "6 Y (4 at 2.59 and 2 at 2.90 Å) [octahedron, uneven bonds]", "Se": "6 Y at 2.88 to 3.11 Å"}, "lowest_mixture_of_other_formulas": [{"formula": "Y6CoSe5", "space_group": "C2/m", "share_of_atoms": 0.96, "formation_energy_eV_per_atom": -1.747, "structure_is_from": "Alexandria"}, {"formula": "YCo", "space_group": "R-3m", "share_of_atoms": 0.04, "formation_energy_eV_per_atom": -0.116, "structure_is_from": "the Materials Project"}], "energy_above_that_mixture_meV_per_atom": 30}, "notes_on_the_results": {"notes": ["The states at the Fermi level are averaged over about 0.1 eV. Its bands overlap so little that this average may be what gives it most of them, so they and the Sommerfeld coefficient are only rough.", "Through its 4 Se, Y1 shares edges with 4 Y, and corners with 12 Y (Y–Se–Y 83 to 171°). Through its 5 Se, Y2 shares edges with 8 Y, and corners with 9 Y (Y–Se–Y 78 to 176°). That count leaves out Co.", "It has no gap, as the valence and conduction bands overlap, by at least 0.04 eV.", "Its bands, in r²SCAN, touch or overlap only slightly, and that functional can close a real gap."]}, "run_times": {"relaxation_and_ground_state": ["The learned potential PET-OMat, first guess at the structure, which DFT may not use (10 atoms): 8 s on 4 vCPUs (AMD EPYC).", "r²SCAN single point, 4 runs (10 atoms): from 14 s (180 k-points, light settings) to 32 s (180 k-points, spin-polarised, light settings) on 4 vCPUs (AMD EPYC), summing to 93 s.", "r²SCAN single point, 11 runs (spin-polarised): from 9 s (10 atoms, 192 k-points, light settings) to 1.9 min (20 atoms, 216 k-points) on 16 vCPUs (AMD EPYC), summing to 5.7 min.", "r²SCAN relaxation, 2 runs (spin-polarised): 17 s (10 atoms, 160 k-points, 6 steps) and 76 s (20 atoms, 84 k-points, 5 steps) on 16 vCPUs (AMD EPYC).", "r²SCAN single point with band energies, 3 runs (20 atoms, 216 k-points, spin-polarised): from 1.8 min (bands at 30 k-points) to 3.0 min (bands at 274 k-points) on 16 vCPUs (AMD EPYC), summing to 6.8 min.", "Together these used 3.9 vCPU-hours."]}}